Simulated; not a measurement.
{"formula": "Gd3AlO6", "space_group": "Cmc2_1", "property": "band gap and magnetic moments under pressure", "method": {"name": "r²SCAN, from cells of slightly less and more volume with the shape and atoms relaxed, at 0 K", "program": "dft", "known_error": "In our tests of r²SCAN on nine mostly stiff crystals without moments, the gap's dE/d ln V was on average 1.0 eV from the measured one and its dE/dP 7 meV per GPa, though a soft crystal's error per GPa can be many times that, and those tests say nothing of a magnet's slopes."}, "notes": ["The remaining notes are on the crystal's structure and ground state.", "The gap in r²SCAN is typically 20 to 30% too narrow, by our tests.", "r²SCAN can choose the wrong magnetic order, or give one to a crystal that really has none."], "caution": "Some of these results are doubtful; see the notes after them.", "structure": {"cell": {"a": 8.952, "b": 11.218, "c": 5.43}, "sites": [["Gd", "4a", 0, 0.1042, 0], ["Gd", "8b", 0.1923, 0.3938, 0.0432], ["Al", "4a", 0, 0.3062, 0.5801], ["O", "4a", 0, 0.2862, 0.2572], ["O", "4a", 0, 0.454, 0.7], ["O", "8b", 0.1518, 0.2393, 0.7399], ["O", "8b", 0.16, 0.0143, 0.2737]], "relaxed_in": "r²SCAN", "starting_structure": "a calculated one from the Open Quantum Materials Database"}, "values": {"gap_slope_with_pressure_meV_per_GPa": 15.1, "gap_slope_with_log_volume_eV": -2.2, "least_direct_gap_slope_with_log_volume_eV": null, "log_moment_slope_with_log_volume": 0.02, "hydrostatic_bulk_modulus_GPa": 146}, "ground_state": {"method": "r²SCAN", "program": "dft", "energy_above_hull_meV_per_atom": 12, "band_gap_eV": 4.44, "magnetic_order": "ferrimagnetic", "kind_of_order_is_decided_in_this_method": false}, "notes_on_the_results": {"notes": ["With 2% less and more volume (steps of 0.02 in ln V), and the shape and atoms relaxed, in the same magnetic order, the pressure changes by +3.06 and −2.78 GPa, which is a bulk modulus of 146 GPa. Each 1% of volume changes a by 0.36%, b by 0.39% and c by 0.25%.", "The r²SCAN gap changes by +42 meV when squeezed and by −46 meV when stretched, so dE/d ln V is −2.20 eV and dE/dP is 15.1 meV per GPa.", "The least direct gap changes by +35 meV when squeezed and by −53 meV when stretched. Those make no single slope. The squeezed side alone gives a dE/d ln V of −1.76 eV and the stretched side −2.66, and neither counts as a result.", "The integral of the spin density's size, which is 2.12 μB per atom, changes by −0.04% when squeezed and by +0.04% when stretched, so d ln m/d ln V is 0.02. The net moment doesn't change.", "The remaining notes are on the crystal's structure and ground state.", "The magnetic order is undecided, since the lowest states are too close to rank with confidence.", "The gap depends on the order: in r²SCAN and on the same k-points, another state, with opposed spins and no net moment, has a gap that is 0.08 eV wider."]}, "run_times": {"this_property": ["r²SCAN relaxation in a fixed cell, 6 runs (20 atoms, 180 k-points, spin-polarised): from 40 s (3 steps) to 83 s (5 steps) on 16 vCPUs (AMD EPYC), summing to 6.2 min.", "r²SCAN single point with band energies, 3 runs (20 atoms, 180 k-points, spin-polarised): from 33 s (bands at 19 k-points) to 35 s (bands at 31 k-points) on 16 vCPUs (AMD EPYC), summing to 1.7 min.", "Together these used 2.1 vCPU-hours."]}}